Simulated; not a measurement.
{"formula": "Zr5Pb3Sn", "space_group": "P6_3/mcm", "property": "optical response and colour of a metal", "method": {"name": "r²SCAN", "program": "dft", "known_error": "In our tests on 21 metals, its reflectance near 633 nm missed the measured one by 4 percentage points in the median, but by 19 to 28 in copper, TiN and AuAl₂, and in an earlier test by 38 in VN."}, "notes": ["The spectrum is that of independent particles, without local fields or spin–orbit coupling. The free electrons' damping isn't calculated, but taken as 0.1 eV. The transitions between bands are smeared by 0.1 eV, and their lifetimes, which would smooth peaks and dips, are left out.", "A reflectance is a flat surface's at normal incidence, and the colour is that of its mirror reflection in daylight. They and ε are means over polarisations. The film is free-standing and has that mean ε, and the sunlight is AM1.5G. The sphere is far smaller than the wavelength, and a value for a range is a mean over photon energy.", "The lowest plasmon is taken as the first energy at which ε₁ rises through zero with an ε₂ under 2, or under 5 if that zero is sharp. The strongest peak of energy loss can lie far higher. Over 8 eV ε₁ often grazes zero, so the plasmon can be many eV wide, and another zero could have counted. Its energy hasn't been tested against measurement."], "structure": {"cell": {"a": 8.925, "c": 6.017}, "sites": [["Zr", "4d", "1/3", "2/3", 0], ["Zr", "6g", 0.2776, 0, 0.25], ["Pb", "6g", 0.6134, 0, 0.25], ["Sn", "2b", 0, 0, 0]], "relaxed_in": "r²SCAN", "starting_structure": "a calculated one from the Materials Project"}, "values": {"unscreened_plasma_energy_of_free_electrons_eV": 2.85, "least_unscreened_plasma_energy_over_polarisations_eV": 2.26, "polarisation_of_plasmon_and_onset": "along c", "lowest_plasmon_eV": 15.71, "interband_onset_eV": null, "reflectance_percent": {"450 nm": 47, "550 nm": 45, "633 nm": 51, "650 nm": 52}, "permittivity_at_633_nm": {"ε1": 2.9, "ε2": 20}, "interband_ε2": {"0.5 eV": 29, "0.75 eV": 34, "1 eV": 28, "1.25 eV": 22, "1.5 eV": 22, "2 eV": 19, "3 eV": 18, "5 eV": 13}, "colour_CIELAB": {"L*": 74, "a*": 4, "b*": 0, "C*": 4}, "sunlight_absorbed_by_an_opaque_piece_percent": 48, "daylight_through_a_10_nm_film_percent": 27, "width_of_hyperbolic_range_eV": 0.0, "absorption_of_a_small_sphere_in_water_um2_per_um3": {"400 to 700 nm": 12, "700 to 1350 nm": 4.8}, "mean_interband_ε2_from_800_to_2500_nm": 27}, "ground_state": {"method": "r²SCAN", "program": "dft", "energy_above_hull_meV_per_atom": 0, "magnetic_order": "none"}, "notes_on_the_results": {"notes": ["The free electrons' plasma energy is 2.85 eV (2.3 across c and 3.8 along c). The plasmon is given for light polarised along c, where the crystal conducts best. That polarisation's ε₁ first rises through zero at 1.28 eV, but with an ε₂ of 26 that is too damped to count as a plasmon. The lowest zero that is sharp, or has little loss, is the plasmon at 15.71 eV.", "For light polarised along c, the ε₂ of the transitions between bands is already over 1 at 0.3 eV, the lowest energy that is looked at, so no onset is given. A clear window, in which it stays under 1 just above the plasmon, is looked for only where the plasmon lies under 5 eV.", "At 633 nm, depending on the polarisation, it reflects 52% across c and 49% along c, a contrast of 3 points.", "The absorption of a small sphere of it in water has no strong, clear peak between 0.5 and 5 eV, but rises to 42 μm² per μm³ by 5 eV. The sphere's plasmon needs ε₁ near −3.5 and a small ε₂.", "From 0.48 eV to 1.28 eV, ε₁ is negative for one polarisation and positive for another, and that is the widest of several such stretches. But to count as hyperbolic it has to be larger in size than ε₂ in both, and no such range is 0.05 eV wide. Within that stretch it comes nearest at 0.62 eV, where ε is 14 + 31i across c and −17 + 33i along c."]}, "run_times": {"this_property": ["r²SCAN single point with independent-particle optics (18 atoms, 175 k-points, 284 bands, k·p interpolation between the k-points): 3.3 min on 4 vCPUs (AMD EPYC)."]}}